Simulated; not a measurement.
{"formula": "ZnInF3", "space_group": "Cmcm", "property": "infrared spectrum", "method": {"name": "r²SCAN+rVV10, from the harmonic vibrations at Γ and the Born charges, with the response to a field in r²SCAN", "program": "dft", "known_error": "In our tests of r²SCAN on 200 measured infrared and Raman lines of 41 crystals, half of the frequencies were within 1.6% and nine in ten within 7%, soft ones worst, but no intensity was compared with a measurement."}, "notes": ["By symmetry, the optical modes are 4Ag + 3B1g + B2g + 4B3g, seen in Raman spectra alone; 5B1u + 5B2u + 3B3u, seen in infrared spectra alone; and 2Au, seen in neither.", "Only a few kinds of bond are examined in naming a mode's motion, so it may also stretch others.", "The lines are at their harmonic, transverse frequencies. Stability away from Γ wasn't calculated. Intensities are areas, averaged over directions and for a mole of the formula as it's written. A relative one has the largest as 100, and is null where symmetry forbids the line. Brackets give the direction of the field that is absorbed. Only the main shares of the kinetic energy are given."], "caution": "Some of these results are doubtful; see the notes after them.", "structure": {"cell": {"a": 3.033, "b": 12.036, "c": 7.933}, "sites": [["Zn", "4a", 0, 0, 0], ["In", "4c", 0, 0.2834, 0.25], ["F", "4c", 0, 0.9673, 0.25], ["F", "8f", 0, 0.3876, 0.514]], "relaxed_in": "r²SCAN+rVV10", "starting_structure": "a calculated one from the Alexandria database"}, "values": {"infrared_active_lines": 13, "strongest_line_cm-1": 194, "its_intensity_km_per_mol": 326, "total_intensity_km_per_mol": 1404, "highest_polar_longitudinal_frequency_cm-1": 455, "lines": [{"frequency_cm-1": 15, "symmetry": "B1g", "relative_intensity": null, "raman_active": true, "kinetic_energy": "In 99%"}, {"frequency_cm-1": 16, "symmetry": "B3u (∥ a)", "relative_intensity": 25, "raman_active": false, "kinetic_energy": "In 51%, F 29%, Zn 21%"}, {"frequency_cm-1": 64, "symmetry": "B1u (∥ c)", "relative_intensity": 8, "raman_active": false, "kinetic_energy": "Zn 45%, In 36%, F 19%"}, {"frequency_cm-1": 73, "symmetry": "Au", "relative_intensity": null, "raman_active": false, "kinetic_energy": "Zn 71%, F 29%"}, {"frequency_cm-1": 81, "symmetry": "Ag", "relative_intensity": null, "raman_active": true, "kinetic_energy": "In 99%"}, {"frequency_cm-1": 97, "symmetry": "B3g", "relative_intensity": null, "raman_active": true, "kinetic_energy": "In 93%"}, {"frequency_cm-1": 111, "symmetry": "B2u (∥ b)", "relative_intensity": 33, "raman_active": false, "kinetic_energy": "In 45%, F 33%, Zn 22%"}, {"frequency_cm-1": 112, "symmetry": "Ag", "relative_intensity": null, "raman_active": true, "kinetic_energy": "F 100%"}, {"frequency_cm-1": 135, "symmetry": "B1g", "relative_intensity": null, "raman_active": true, "kinetic_energy": "F 99%"}, {"frequency_cm-1": 136, "symmetry": "B1u (∥ c)", "relative_intensity": 5, "raman_active": false, "kinetic_energy": "Zn 48%, F 38%"}, {"frequency_cm-1": 142, "symmetry": "B3u (∥ a)", "relative_intensity": 96, "raman_active": false, "kinetic_energy": "F 74%, Zn 25%"}, {"frequency_cm-1": 187, "symmetry": "B2u (∥ b)", "relative_intensity": 35, "raman_active": false, "kinetic_energy": "F 72%, Zn 28%"}, {"frequency_cm-1": 194, "symmetry": "B1u (∥ c)", "relative_intensity": 100, "raman_active": false, "kinetic_energy": "F 69%, Zn 30%"}, {"frequency_cm-1": 207, "symmetry": "B1g", "relative_intensity": null, "raman_active": true, "kinetic_energy": "F 100%", "motion": "stretches Zn–F"}, {"frequency_cm-1": 217, "symmetry": "B2g", "relative_intensity": null, "raman_active": true, "kinetic_energy": "F 100%", "motion": "stretches Zn–F"}, {"frequency_cm-1": 219, "symmetry": "B2u (∥ b)", "relative_intensity": 0, "raman_active": false, "kinetic_energy": "F 54%, Zn 41%"}, {"frequency_cm-1": 220, "symmetry": "B3g", "relative_intensity": null, "raman_active": true, "kinetic_energy": "F 94%"}, {"frequency_cm-1": 224, "symmetry": "Ag", "relative_intensity": null, "raman_active": true, "kinetic_energy": "F 100%"}, {"frequency_cm-1": 262, "symmetry": "B3g", "relative_intensity": null, "raman_active": true, "kinetic_energy": "F 100%", "motion": "stretches Zn–F"}, {"frequency_cm-1": 305, "symmetry": "B2u (∥ b)", "relative_intensity": 68, "raman_active": false, "kinetic_energy": "Zn 53%, F 46%", "motion": "stretches Zn–F"}, {"frequency_cm-1": 309, "symmetry": "Au", "relative_intensity": null, "raman_active": false, "kinetic_energy": "F 71%, Zn 29%", "motion": "stretches Zn–F"}, {"frequency_cm-1": 311, "symmetry": "B1u (∥ c)", "relative_intensity": 1, "raman_active": false, "kinetic_energy": "F 60%, Zn 40%", "motion": "stretches Zn–F"}, {"frequency_cm-1": 313, "symmetry": "B3u (∥ a)", "relative_intensity": 22, "raman_active": false, "kinetic_energy": "F 74%, Zn 26%", "motion": "stretches Zn–F"}, {"frequency_cm-1": 317, "symmetry": "B2u (∥ b)", "relative_intensity": 13, "raman_active": false, "kinetic_energy": "F 71%, Zn 29%"}, {"frequency_cm-1": 385, "symmetry": "Ag", "relative_intensity": null, "raman_active": true, "kinetic_energy": "F 99%", "motion": "stretches Zn–F"}, {"frequency_cm-1": 428, "symmetry": "B1u (∥ c)", "relative_intensity": 25, "raman_active": false, "kinetic_energy": "F 90%", "motion": "stretches Zn–F"}, {"frequency_cm-1": 468, "symmetry": "B3g", "relative_intensity": null, "raman_active": true, "kinetic_energy": "F 99%", "motion": "stretches Zn–F"}]}, "ground_state": {"method": "r²SCAN+rVV10", "program": "dft", "energy_above_hull_meV_per_atom": 62, "magnetic_order": "none"}, "notes_on_the_results": {"notes": ["The second strongest line, at 142 cm⁻¹, is 96% as strong as the strongest, so a small error could make them change places.", "The Born charges, as means over directions and each element's atoms, are 2.39 for Zn, 1.93 for In and −1.44 for F. A line's dipole needn't follow from the mean Born charges, since their principal values run from −2.36 to −0.84 for F.", "The polar mode at 16 cm⁻¹ is so soft that a small error in the forces would move it far.", "The lowest vibration at Γ, at 15 cm⁻¹, is too near zero to tell whether the crystal would distort.", "The remaining notes are on the crystal's structure and ground state.", "In r²SCAN+rVV10, a gap as narrow as this crystal's is often half the real one, or less."]}, "run_times": {"this_property": ["r²SCAN+rVV10 finite-difference Γ-point phonons with their ground state, 2 runs (10 atoms): 91 s (270 k-points) and 5.2 min (1,000 k-points) on 16 vCPUs (Intel Xeon).", "r²SCAN DFPT permittivity and Born charges with their ground state (10 atoms, 270 k-points, 3,430-point k-mesh for the density and further k-points of its own for the field's response): 53 s on 16 vCPUs (AMD EPYC).", "Together these used 2.0 vCPU-hours."]}}